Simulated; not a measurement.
{"formula": "MgMnP", "space_group": "P4/nmm", "property": "plasma frequency and Fermi velocity", "method": {"name": "r²SCAN", "program": "The DFT code and BoltzTraP2 26.3.1", "known_error": "In our tests on 28 metals, its plasma frequencies missed the measured ones by 13% in the median and were mostly too high, most of all in the magnets Fe and FeSn, at 1.7 and 2.6 times the measured."}, "notes": ["BoltzTraP2 interpolated the bands from 2304 irreducible k-points. The sums over the Fermi surface are at 300 K, without spin–orbit coupling, averaged over magnetic domains. The plasma frequency is Drude's, unscreened. All electrons are taken to have one mean free path λ, which isn't calculated. Correlations that make electrons heavier are left out.", "These are the figures of the magnetic order that is given, and can change much with that order.", "The remaining notes are on the crystal's structure and ground state.", "A non-collinear magnetic order, of which none was calculated, may be lower.", "r²SCAN can give a metal moments that are too large, or that the real one lacks, and can choose the wrong order.", "r²SCAN's large moments on Mn made several metals' volumes over 5% too large in our tests."], "caution": "The crystal's structure or ground state is in some doubt; see the notes after the results.", "structure": {"origin_choice": 2, "cell": {"a": 3.839, "c": 6.283}, "sites": [["Mg", "2c", 0.25, 0.25, 0.3401], ["Mn", "2a", 0.75, 0.25, 0], ["P", "2c", 0.25, 0.25, 0.754]], "relaxed_in": "r²SCAN", "starting_structure": "a calculated one from the Alexandria database"}, "values": {"plasma_frequency_eV": 1.74, "rms_fermi_velocity_1e5_m_per_s": 2.23, "resistivity_times_mean_free_path_1e-16_ohm_m2": 39.3, "lowest_plasma_frequency_eV": 1.37, "highest_plasma_frequency_eV": 1.9, "resistivity_times_mean_free_path_along_best_axis_1e-16_ohm_m2": 34.1, "resistivity_times_mean_free_path_along_worst_axis_1e-16_ohm_m2": 56.3}, "ground_state": {"method": "r²SCAN", "program": "dft", "energy_above_hull_meV_per_atom": 67, "magnetic_order": "antiferromagnetic"}, "notes_on_the_results": {"notes": ["The plasma frequency is 1.90 eV in the ab plane and 1.37 along c, with a root mean square of 1.74. On their own k-mesh, these sums have 0.36 states per eV and atom at the Fermi level.", "The resistivity times λ is 34.1 × 10⁻¹⁶ Ω m² in the ab plane and 56.3 along c, with a harmonic mean of 39.3.", "The remaining notes are on the crystal's structure and ground state.", "In its magnetic order, a distortion strains the crystal by up to 1.8% and shifts atoms by up to 0.05 Å, which is averaged out in the structure that is given."]}, "run_times": {"this_property": ["r²SCAN single point with band energies, 9 runs (12 atoms, 480 k-points, spin-polarised): from 19 s (bands at 117 k-points) to 57 s (bands at 846 k-points) on 16 vCPUs, summing to 6.1 min.", "BoltzTraP2, band interpolation and Boltzmann transport, 4 runs (12 atoms, 10 bands): from 3 s (117 irreducible k-points) to 25 s (2,304 irreducible k-points) on 4 vCPUs (Intel Xeon), summing to 38 s.", "Together these used 1.7 vCPU-hours."]}}